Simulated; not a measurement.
{"subject": "Segregation of As in place of Si to the Σ5 (310)[001] symmetric tilt boundary of NiSi2 (fluorite)", "series": ["Guests in place of Si at the Σ5 (310)[001] symmetric tilt boundary of NiSi2 (fluorite), in which the guest changes", "As in place of Si at the grain boundaries of NiSi2 (fluorite), in which the boundary changes"], "method": "Plane-wave PAW r²SCAN, at a cutoff of 480 eV, with no spin–orbit coupling, zero-point energy or entropy. The periodic cell has 168 sites and one guest for every 0.92 nm² of the boundary, 10.1 Å from its images. Its size is fixed, and its second boundary, whose atoms are held, is 12.3 Å away. The learned potential PET-MAD proposed forms at the boundary from 91 starts. r²SCAN relaxed 7 of those forms, mostly the likeliest to be lowest. The perfect crystal, in a cell of 96 sites, was searched likewise. Throughout, the perfect crystal included, the guest replaces one Si atom. It may prefer another sort of site, which isn't compared here. A guest beside a vacancy wasn't tried, and a large one may lie lower there. Relaxations ran to 0.015 eV/Å, looser than the program's default, on 4 k-points with a Gaussian smearing of 0.25 eV. Each energy is a single point on 28 k-points, at a smearing of 0.15 eV, with a search for lower electronic states, extrapolated to no smearing. In those the program solves a few k-points and interpolates to the rest, which isn't its default, and the search's trials take a coarser mesh. The other cells' meshes are about as dense. The other methods are such single points on r²SCAN's lowest structures, scaled to their own volume of NiSi2: PBEsol (360 eV, lengths × 1.0007) and RPBE (360 eV, lengths × 1.0174). Neighbours are an element's atoms up to 1.25 times as far as its nearest. A segregation energy is a form's energy less that of the guest's lowest form in the perfect crystal, so a negative one means that the boundary binds it. Whether the guest would dissolve or precipitate isn't tested.", "known_errors": "In our tests on 6 cases in conducting compounds, twice the area moved the lowest segregation energy by 0.03 eV on average (3% of the mean size, and at most 0.05 eV), and the change in the work of separation by 0.02 eV on average (2% of the mean size, and at most 0.03 eV). Harder searches on other potentials found a form over 0.05 eV lower, in the bulk or at the boundary, in 1 of 20 random cases, and on the faces in 1 of 20. The wider cells were of NiAl, RuAl and TiN, the searches were in those, ZrN and TaN, and neither had a silicide or an antisite. ", "lab_check": "Too few measurements could be compared to pass or fail our segregation energies in conducting compounds. Against the only one, a loosely measured free energy in NiAl, r²SCAN bound the guest too strongly, by 438% of the measured size.", "clean_boundary": {"method": "r²SCAN", "crystal": "fluorite", "sigma": 5, "disorientation_deg": 36.87, "energy_J_m2": 0.841, "excess_volume_A": 0.36, "roomiest_hole_radius_A": 2.58, "roomiest_hole_radius_in_the_bulk_A": 2.33, "repeat_in_coincidence_cells": 1, "found_by": "A search of 4,698 trials on interatomic potentials, ranked by the learned PET-MAD, varied the grains' slide, the boundary's number of atoms and its repeat, at the crystal's composition. r²SCAN relaxed the lowest candidates, and this is the lowest of those that ended soundly, or the simplest that ties with it."}, "in_the_perfect_crystal": [{"form": "in place of Si", "r²SCAN": {"site_without_the_guest": {"neighbours": "4 Ni at a mean 2.33 Å and 6 Si at a mean 2.69 Å", "Voronoi_volume_A3": 14.0}, "guest_to_neighbours_A": {"Ni": [2.41, 2.41, 2.41, 2.41], "Si": [2.75, 2.75, 2.75, 2.75, 2.75, 2.75]}, "guest_Voronoi_volume_A3": 15.2, "largest_move_of_the_host_A": 0.08, "guest_Bader_charge_e": -0.15}}], "at_the_boundary": [{"form": "in place of Si, on the plane (the roomiest site)", "such_places_per_nm2": 2.18, "r²SCAN": {"site_without_the_guest": {"neighbours": "1 Ni at a mean 2.19 Å and 4 Si at a mean 2.41 Å", "Voronoi_volume_A3": 16.1}, "guest_to_neighbours_A": {"Ni": [2.27], "Si": [2.41, 2.42, 2.45, 2.53]}, "guest_Voronoi_volume_A3": 17.1, "largest_move_of_the_host_A": 0.1, "guest_Bader_charge_e": -0.75, "segregation_energy_eV": -0.65}}, {"form": "in place of Si, 1.1 Å from the plane", "such_places_per_nm2": 2.18, "r²SCAN": {"site_without_the_guest": {"neighbours": "4 Ni at a mean 2.38 Å and 5 Si at a mean 2.75 Å", "Voronoi_volume_A3": 15.5}, "guest_to_neighbours_A": {"Ni": [2.39, 2.42, 2.44, 2.44], "Si": [2.51, 2.6, 2.87, 3.01, 3.08]}, "guest_Voronoi_volume_A3": 16.5, "largest_move_of_the_host_A": 0.08, "guest_Bader_charge_e": -0.28, "segregation_energy_eV": -0.51}}, {"form": "in place of Si, 2.6 Å from the plane", "such_places_per_nm2": 2.18, "r²SCAN": {"site_without_the_guest": {"neighbours": "4 Ni at a mean 2.42 Å and 6 Si at a mean 2.81 Å", "Voronoi_volume_A3": 16.0}, "guest_to_neighbours_A": {"Ni": [2.46, 2.47, 2.51, 2.53], "Si": [2.67, 2.77, 2.78, 2.84, 2.92, 3.21]}, "guest_Voronoi_volume_A3": 17.2, "largest_move_of_the_host_A": 0.13, "guest_Bader_charge_e": -0.14, "segregation_energy_eV": -0.48}}, {"form": "in place of Si, 2.6 Å from the plane", "such_places_per_nm2": 2.18, "r²SCAN": {"site_without_the_guest": {"neighbours": "4 Ni at a mean 2.40 Å and 6 Si at a mean 2.82 Å", "Voronoi_volume_A3": 15.8}, "guest_to_neighbours_A": {"Ni": [2.45, 2.46, 2.48, 2.52], "Si": [2.68, 2.78, 2.79, 2.85, 2.94, 3.24]}, "guest_Voronoi_volume_A3": 17.0, "largest_move_of_the_host_A": 0.14, "guest_Bader_charge_e": -0.13, "segregation_energy_eV": -0.47}}, {"form": "in place of Si, 0.9 Å from the plane", "such_places_per_nm2": 2.18, "r²SCAN": {"site_without_the_guest": {"Voronoi_volume_A3": 14.8}, "guest_to_neighbours_A": {"Ni": [2.39, 2.41, 2.43, 2.49], "Si": [2.43, 2.58, 2.88, 2.97]}, "guest_Voronoi_volume_A3": 15.9, "largest_move_of_the_host_A": 0.11, "guest_Bader_charge_e": -0.35, "segregation_energy_eV": -0.44}}, {"form": "in place of Si, 1.2 Å from the plane", "such_places_per_nm2": 2.18, "r²SCAN": {"site_without_the_guest": {"neighbours": "3 Ni at a mean 2.33 Å and 6 Si at a mean 2.72 Å", "Voronoi_volume_A3": 16.0}, "guest_to_neighbours_A": {"Ni": [2.38, 2.39, 2.42], "Si": [2.46, 2.6, 2.78, 2.79, 3.03, 3.07]}, "guest_Voronoi_volume_A3": 17.1, "largest_move_of_the_host_A": 0.14, "guest_Bader_charge_e": -0.32, "segregation_energy_eV": -0.4}}, {"form": "in place of Si, 3.6 Å from the plane (the tightest site)", "such_places_per_nm2": 2.18, "r²SCAN": {"site_without_the_guest": {"neighbours": "4 Ni at a mean 2.30 Å and 6 Si at a mean 2.69 Å", "Voronoi_volume_A3": 13.7}, "guest_to_neighbours_A": {"Ni": [2.29, 2.35, 2.37, 2.39], "Si": [2.66, 2.71, 2.72, 2.78, 2.81, 2.87]}, "guest_Voronoi_volume_A3": 14.7, "largest_move_of_the_host_A": 0.28, "guest_Bader_charge_e": -0.15, "segregation_energy_eV": 0.24}}], "lowest_form": {"segregation_energy_eV": {"r²SCAN": -0.65, "PBEsol": -0.53, "RPBE": -0.49}, "agreement": "The methods agree on the sign. In r²SCAN, PBEsol and RPBE the boundary binds the guest. They span 0.16 eV, or 25% of the largest."}, "cohesion": {"method": "The cell is parted at the weakest cut that was found for the clean boundary (others may be as weak) by 13 Å of vacuum, with a dipole correction, and relaxed. The change in the work of separation is the guest's energy on the faces less that in its lowest form at the boundary (Rice and Wang's measure), so a positive one strengthens it and a negative one embrittles it. This is ideal brittle parting, with no plasticity, and it matters only as far as the guest gathers there. r²SCAN relaxed 7 of the potential's forms on the faces.", "lab_check": "Too few measurements could be compared to pass or fail our changes to cohesion in conducting compounds. r²SCAN had the right sign for 0 of 2 guests that mechanical tests find to strengthen NiAl's boundaries, or for 2 of 2 with the guest left where the cut finds it. No other compound was checked.", "doubts": ["Some of these results are doubtful; see the notes after them."], "with_the_guest_in_its_lowest_form_on_or_just_under_either_face": {"form": "1.0 Å beneath the outermost plane of a face that ends in Si, though open to the vacuum, with one Si site left empty 2.2 Å away", "r²SCAN": {"site_without_the_guest": {"neighbours": "3 Si at a mean 2.38 Å and 1 Ni at a mean 2.59 Å"}, "guest_off_that_site_A": 2.17, "guest_to_neighbours_A": {"Si": [2.46, 2.51, 2.85], "Ni": [2.62, 2.75]}, "largest_move_of_the_host_A": 1.03, "guest_Bader_charge_e": -0.42, "change_in_work_function_eV": -0.04, "segregation_energy_eV": -1.57}, "at_this_coverage": {"r²SCAN": {"J_m2": -0.16, "percent_of_the_clean_work": -6.7}}}, "with_the_guest_left_where_that_cut_finds_it": {"form": "in place of Si, 1.4 Å beneath the outermost plane of a face that ends in Si, though open to the vacuum", "r²SCAN": {"site_without_the_guest": {"neighbours": "2 Ni at a mean 2.35 Å and 4 Si at a mean 2.54 Å"}, "guest_to_neighbours_A": {"Ni": [2.45, 2.5], "Si": [2.54, 2.54, 2.74, 2.78]}, "largest_move_of_the_host_A": 0.29, "guest_Bader_charge_e": -0.34, "change_in_work_function_eV": -0.09, "segregation_energy_eV": -1.12}, "change_in_work_of_separation_eV_per_guest": {"r²SCAN": -0.47, "PBEsol": -0.44, "RPBE": -0.45}, "at_this_coverage": {"r²SCAN": {"J_m2": -0.08, "percent_of_the_clean_work": -3.4}}, "agreement": "The methods agree on the sign. In r²SCAN, PBEsol and RPBE it lowers the work of this parting, which isn't the easiest. They span 0.03 eV, or 6% of the largest."}, "notes_on_the_results": {"doubts": ["So its faces are metastable, and the value of a guest that disturbs them is unsure by up to about 0.9 eV."]}}, "structure": {"about": "The lowest form at the boundary, relaxed in r²SCAN, in Å, from the guest outwards. The boundary is normal to z.", "cell": [[5.386, 8.516, 0.0], [-5.386, 8.516, 0.0], [0.0, 0.0, 24.56]], "atoms": "As 0.00 0.00 0.00; Ni 0.08 0.83 2.11; Si -1.32 -1.87 -0.75; Si -1.29 1.09 -1.73; Si 1.68 -1.59 -0.81; Si 1.58 1.00 -1.71; Si -1.33 2.55 1.29; Si 1.58 2.41 1.35; Si -1.32 -1.02 2.84; Si 1.45 -1.01 2.83; Ni -2.48 -0.71 -2.56; Ni -2.68 -2.18 1.16; Ni 2.72 -2.17 1.17; Ni 0.30 -3.18 -1.80; Ni -2.68 2.63 -0.70; Ni 0.18 1.87 -3.34; Ni 2.71 2.64 -0.70; Ni 2.92 -0.70 -2.55; Si -3.78 -1.52 -0.79; Ni -1.10 -4.06 -0.01; Si 1.38 -4.05 -0.01; Si -1.10 -2.36 -3.40; Si -3.86 0.97 -1.65; Si -1.27 1.48 3.85; Si -1.12 0.15 -4.21; Si 1.41 1.48 3.87; Si -1.16 3.62 -2.31; Si -1.28 -3.65 2.21; Si 1.59 -2.37 -3.43; Si 1.55 0.17 -4.20; Si 1.46 -3.66 2.32; Si 4.16 -1.79 -0.70; Si 4.15 1.07 -1.66; Ni -1.11 4.48 -0.02; Si 1.57 3.57 -2.51; Si -3.80 2.37 1.35; Si 1.40 4.50 -0.03; Ni 0.07 -2.74 3.83; Si -3.95 -1.00 2.81; Si 4.08 -1.00 2.82; Ni -2.62 3.20 3.20; Ni 2.76 3.20 3.20; Ni 0.23 -1.50 -5.12; Ni -2.63 -0.22 4.68; Ni 2.77 -0.22 4.68; Si -1.28 4.87 2.21; Si -1.16 -4.92 -2.31; Si 1.45 4.85 2.32; Si -3.80 -2.37 -3.44; Ni 0.30 5.35 -1.80; Si -3.84 0.16 -4.20; Si -3.98 1.49 3.90; Si 1.57 -4.96 -2.51; Si -1.12 2.75 -5.01; Si 4.13 1.49 3.87; Si 1.57 2.74 -5.00; Si -1.28 -1.89 5.50; Si 1.43 -1.89 5.50; Si 4.27 0.16 -4.20; Ni 0.05 2.36 5.58; Si -1.34 -6.01 1.28; Ni -2.43 -4.09 -4.19; Si -1.25 4.09 4.76; Ni -2.48 1.04 -5.85; Si 1.40 4.07 4.80; Si -1.31 0.67 6.38; Ni -2.44 4.43 -4.19; Si 1.43 0.67 6.38; Ni 2.91 1.04 -5.85; Si -1.25 -4.43 4.77; Si 1.40 -4.44 4.80; Si -1.13 -3.21 -5.91; Si 1.60 -3.21 -5.90; Si -1.13 -0.65 -6.79; Ni 0.07 5.78 3.83; Si 1.58 -0.65 -6.79; Si -3.96 -1.89 5.50; Si 4.11 -1.89 5.50; Si -1.10 6.16 -3.40; Ni 0.07 -1.03 7.17; Ni 0.19 -6.65 -3.34; Si -3.96 0.67 6.38; Ni 0.24 3.61 -6.68; Si 4.08 0.67 6.39; Si -1.12 -5.77 -5.01; Si 1.57 -5.77 -5.00; Si -1.10 1.91 -7.49; Si -3.81 -0.65 -6.79; Ni -2.61 -3.57 6.44; Ni 2.78 -3.57 6.44; Si 1.55 1.89 -7.53; Ni 0.08 -7.68 2.13; Si -1.13 5.31 -5.91; Si 4.26 -0.65 -6.80; Si -1.27 3.24 7.28; Si 1.41 3.23 7.27; Si 1.60 5.31 -5.90; Ni 0.25 -4.90 -6.68; Ni 0.05 -6.15 5.61; Ni -2.47 -2.32 -7.61; Si 0.02 -8.45 0.10; Ni 0.23 0.19 -8.46; Ni 2.92 -2.32 -7.61; Si -1.25 -2.70 8.09; Si 1.42 -2.69 8.09; Si -3.84 1.89 -7.53; Ni -2.65 1.56 8.10; Ni 2.73 1.56 8.10; Ni 0.22 7.01 -5.13; Si -1.29 -0.16 8.86; Si 1.40 -0.17 8.89; Si -1.27 -5.28 7.29; Si 1.41 -5.28 7.28; Si -1.10 -4.02 -8.40; Si 1.56 -4.03 -8.42; Si -1.10 4.50 -8.40; Si -1.15 -1.53 -9.48; Si 1.56 4.49 -8.42; Si 1.61 -1.53 -9.48; Si -3.99 -0.17 8.89; Si 4.09 -0.16 8.86; Ni -2.46 2.79 -9.09; Ni 0.11 4.12 8.94; Ni -5.16 0.20 -8.46; Ni 2.93 2.79 -9.09; Ni 0.11 -4.40 8.95; Si -1.25 5.82 8.09; Si -1.10 -6.61 -7.49; Si 1.41 5.83 8.09; Si -1.15 1.14 -9.97; Si -1.27 2.42 9.77; Ni -2.63 -1.82 9.73; Si 1.58 1.12 -10.08; Ni 2.76 -1.82 9.73; Si -3.77 -1.53 -9.47; Si 1.45 2.38 9.98; Ni 0.07 7.49 7.17; Si 4.24 -1.53 -9.48; Ni 0.00 0.64 10.48; Ni 0.22 -3.36 -10.16; Si -3.81 1.12 -10.08; Si 4.23 1.14 -9.97; Si -1.24 -3.50 10.63; Si 1.54 -3.60 10.61; Ni -2.41 -0.35 -11.13; Ni 0.22 5.15 -10.16; Ni 2.98 -0.35 -11.13; Si -1.27 -6.10 9.77; Si -1.29 3.61 -10.95; Si -1.33 -1.00 11.49; Si 1.63 3.48 -11.01; Si 1.55 -0.74 11.57; Si 1.54 4.92 10.61; Si 1.46 -6.13 9.98; Si -1.24 5.02 10.63; Si -1.29 -4.90 -10.95; Si -3.83 -0.74 11.57; Si 1.63 -5.04 -11.01; Si 4.06 -1.00 11.49; Ni -2.42 3.35 11.57; Si -1.10 1.50 12.25; Ni 2.97 3.35 11.57; Ni 1.39 1.52 12.27; Si 0.28 -2.58 -12.20; Ni -4.00 1.52 12.27; Si 4.28 1.50 12.25; Ni 0.00 -7.87 10.48; Si 0.28 5.94 -12.20"}, "run_times": ["relaxations with the learned potential PET-MAD, which propose the guest's sites, 3 runs (96 to 168 atoms): 118 to 481 s each on 16 vCPUs (AMD EPYC, Intel Xeon).", "r²SCAN relaxation, 11 runs (96 to 168 atoms): 52 to 549 s each on 8 vCPUs (AMD EPYC, Intel Xeon).", "r²SCAN single point, with a search for lower electronic states, in the DFT code, 2 runs (96 atoms): 416 to 454 s each on 8 vCPUs (AMD EPYC).", "PBEsol stresses of the perfect crystal, for its lattice, in the DFT code (3 atoms): 6 s on 16 vCPUs (AMD EPYC).", "PBEsol single point, with a search for lower electronic states, in the DFT code, 2 runs (96 atoms): 155 to 158 s each on 8 vCPUs (AMD EPYC).", "RPBE stresses of the perfect crystal, for its lattice, in the DFT code (3 atoms): 6 s on 16 vCPUs (AMD EPYC).", "RPBE single point, with a search for lower electronic states, in the DFT code, 2 runs (96 atoms): 176 to 210 s each on 8 vCPUs (AMD EPYC).", "r²SCAN single point, with a search for lower electronic states, in the DFT code (168 atoms): 38 s on one H100.", "r²SCAN single point, with a search for lower electronic states, in the DFT code, 8 runs (168 atoms): 526 to 1,202 s each on 16 vCPUs (AMD EPYC, Intel Xeon).", "PBEsol single point, with a search for lower electronic states, in the DFT code, 2 runs (168 atoms): 227 to 544 s each on 16 vCPUs (AMD EPYC).", "PBEsol single point, with a search for lower electronic states, in the DFT code, 3 runs (168 atoms): 21 to 27 s each on one H200.", "RPBE single point, with a search for lower electronic states, in the DFT code, 2 runs (168 atoms): 242 to 1,110 s each on 16 vCPUs (AMD EPYC, Intel Xeon).", "RPBE single point, with a search for lower electronic states, in the DFT code, 3 runs (168 atoms): 23 s each on one H200.", "r²SCAN relaxation, 5 runs (168 atoms): 12 to 20 s each on one H200.", "r²SCAN single point, with a search for lower electronic states, in the DFT code, 3 runs (168 atoms): 47 to 51 s each on one H200.", "r²SCAN relaxation, 8 runs (168 atoms): 205 to 978 s each on 16 vCPUs (AMD EPYC, Intel Xeon)."]}